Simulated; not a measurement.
{"formula": "EuHI", "space_group": "P4/nmm", "property": "relaxed structure and formation energy", "method": {"name": "r²SCAN+rVV10", "program": "our DFT code", "known_error": "On layered crystals in our tests, it missed measured formation enthalpies by 0.08 eV per atom and volumes by 1.9% on average. Its competing phases and elements may have used any of our builds. Put on one zero, their energies agreed within 0.13 meV per atom in nine of ten, but about one magnetic run in fifty ended in another state."}, "notes": ["A learned potential took the relaxation's first steps, and DFT finished it. No distortion of lower symmetry was looked for, except any that an order of spins or orbitals brings, so the crystal may be unstable against one.", "The values with spin–orbit coupling rest on a further run, with no atom moved and the spins started along c. All the others leave it out. In our tests on six compounds, our DFT code and VASP differed by 0.01 eV per atom on average in the coupling's effect on the formation energy.", "The hull is built from a list of measured and predicted phases of these elements, in the same method. Most of those were relaxed by a learned potential and then loosely by DFT, which in a few left the potential's cell as it was.", "The formation energy leaves out zero-point energy, which matters with so much hydrogen.", "Our list of phases has no other structure of this formula, so none was compared.", "r²SCAN can make the volume of a compound of divalent Eu 5% too small.", "With spin–orbit coupling a gap in r²SCAN+rVV10 is usually too narrow, so it needn't be nearer the real one than the gap without.", "r²SCAN+rVV10 can choose the wrong magnetic order, or give one to a crystal that really has none."], "values": {"formation_energy_eV_per_atom": -1.347, "energy_above_hull_meV_per_atom": 0, "cohesive_energy_eV_per_atom": 3.41, "band_gap_eV": 0.85, "gap_is_direct": false, "least_direct_gap_eV": 0.87, "density_g_per_cm3": 6.3, "volume_Å3_per_atom": 24.58, "magnetic_order": "ferromagnetic", "kind_of_order_is_decided_in_this_method": true, "net_moment_μB_per_formula_unit": 7.0, "formation_energy_with_spin_orbit_eV_per_atom": -1.335, "band_gap_with_spin_orbit_eV": 0.63, "dimensions_of_bonding": 2, "is_polar": false, "nearest_neighbours_Å": {"Eu–H": 2.45, "Eu–I": 3.33}, "neighbours": {"Eu": "4 H at 2.45 Å and 4 I at 3.33 Å [EuH₄I₄ square antiprism; 1 more I at 3.98 Å]", "H": "4 Eu at 2.45 Å", "I": "4 Eu at 3.33 Å"}, "shortest_distances_of_other_pairs_Å": {"Eu–Eu": 3.88}, "lowest_mixture_of_other_formulas": [{"formula": "Eu2H3I", "space_group": "P-3m1", "share_of_atoms": 0.667, "formation_energy_eV_per_atom": -1.035, "structure_is_by_analogy": true}, {"formula": "EuI2", "space_group": "Pnma", "share_of_atoms": 0.333, "formation_energy_eV_per_atom": -1.856, "structure_is_from": "the Materials Project"}], "energy_above_that_mixture_meV_per_atom": -39}, "structure": {"origin_choice": 2, "cell": {"a": 4.207, "c": 8.334}, "sites": [["Eu", "2c", 0.25, 0.25, 0.1499], ["H", "2a", 0.75, 0.25, 0], ["I", "2c", 0.25, 0.25, 0.6718]], "relaxed_in": "r²SCAN+rVV10", "before_relaxation": {"source": "a calculated one, made by putting other elements into a structure from the Materials Project or the Crystallography Open Database and relaxing it with the learned potential PET-OMat", "space_group": "P4/nmm", "origin_choice": 2, "cell": {"a": 4.182, "c": 9.262}, "sites": [["Eu", "2c", 0.25, 0.25, 0.1358], ["H", "2a", 0.75, 0.25, 0], ["I", "2c", 0.25, 0.25, 0.6942]]}}, "notes_on_the_results": {"notes": ["Through its 4 H and 4 I, Eu shares faces with 4 Eu, edges with 4 Eu, and corners with 4 Eu.", "The strongest bonds, judged by their lengths, form layers, and the shortest contact between those is I–I at 4.13 Å.", "The formation energy is relative to distorted bcc Eu (antiferromagnetic in r²SCAN+rVV10), H₂ molecules and solid I₂.", "The band gap is indirect, from a point near k = (0.22, 0, 0) to Z. Both edges of the gap belong to the majority spin. The least direct gap within one spin lies at Z. r²SCAN puts europium's filled 4f states too high, so the real gap may be much wider than r²SCAN's. Here k is in the reciprocal axes of the conventional cell."]}, "run_times": {"relaxation_and_ground_state": ["Our DFT code, r²SCAN+rVV10 single point, 12 runs (spin-polarised): from 9 s (6 atoms, 64 k-points) to 30 s (6 atoms, 512 k-points) on 4 vCPUs, summing to 3.5 min.", "Our DFT code, r²SCAN+rVV10 single point, 5 runs (spin-polarised, light settings): from 8 s (12 atoms, 64 k-points) to 11 s (12 atoms, 192 k-points) on 16 vCPUs (AMD EPYC), summing to 46 s.", "Our DFT code, r²SCAN+rVV10 relaxation, 4 runs (spin-polarised): from 7 s (6 atoms, 294 k-points, 2 steps) to 14 s (6 atoms, 128 k-points, 7 steps) on 16 vCPUs (AMD EPYC), summing to 44 s.", "Our DFT code, r²SCAN+rVV10 relaxation (6 atoms, 128 k-points, spin-polarised, 2 steps): 11 s on 4 vCPUs (AMD EPYC).", "Our DFT code, r²SCAN+rVV10 single point with band energies (6 atoms, 392 k-points, bands at 109 k-points, spin-polarised): 11 s on 16 vCPUs (AMD EPYC).", "Our DFT code, r²SCAN+rVV10 single point with band energies, 3 runs (6 atoms, spin-polarised): from 13 s (72 k-points, bands at 15 k-points) to 25 s (392 k-points, bands at 34 k-points) on 4 vCPUs, summing to 60 s.", "Our DFT code, r²SCAN+rVV10+SOC single point with band energies (6 atoms, 72 k-points, bands at 15 k-points): 14 s on 4 vCPUs (AMD EPYC).", "Our DFT code, r²SCAN+rVV10+SOC single point with band energies (6 atoms, 72 k-points, with a search for the band edges over many further k-points): 12 s on 16 vCPUs (AMD EPYC).", "Together these used 50 vCPU-minutes."]}}